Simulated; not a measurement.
{"formula": "EuPtGe3", "space_group": "I4mm", "property": "Raman spectrum", "method": {"name": "harmonic modes at Γ, from force constants by displacements in r²SCAN", "program": "The DFT code, with our own scripts for the modes and their symmetries", "known_error": "In our tests on 8 metals, half of 23 measured Raman lines were met within 2.1%, but three were 13 to 15% off."}, "notes": ["Only a few kinds of bond are examined in naming a mode's motion, so it may also stretch others.", "The lines' areas aren't calculated.", "Scattering by magnons is left out.", "The k-points can move a metal's low modes far: in our tests a denser mesh raised one by half in one metal, and made a large imaginary one real in another.", "The values leave out spin–orbit coupling.", "The remaining notes are on the crystal's structure and ground state.", "r²SCAN puts Eu's filled 4f levels too high, which narrows the gap of a compound of divalent Eu or closes it, and its volume can be 5% too small.", "r²SCAN can choose the wrong magnetic order in a metal."], "caution": "Some of these results are doubtful; see the notes after them.", "values": {"lines_allowed_by_symmetry": 8, "strongest_line_cm-1": null, "strongest_line_percent_of_area": null, "strongest_line_efficiency_1e-9_per_cm_per_sr": null, "total_efficiency_1e-9_per_cm_per_sr": null, "lines": [{"frequency_cm-1": 77, "symmetry": "E", "kinetic_energy_and_motion": "Eu 62%, Pt 29%"}, {"frequency_cm-1": 93, "symmetry": "A1", "kinetic_energy_and_motion": "Eu 69%, Pt 23%"}, {"frequency_cm-1": 98, "symmetry": "E", "kinetic_energy_and_motion": "Ge 76%, Pt 17%"}, {"frequency_cm-1": 152, "symmetry": "B1", "kinetic_energy_and_motion": "Ge 100%"}, {"frequency_cm-1": 159, "symmetry": "E", "kinetic_energy_and_motion": "Ge 97%"}, {"frequency_cm-1": 186, "symmetry": "A1", "kinetic_energy_and_motion": "Ge 57%, Pt 40%; stretches Pt–Ge"}, {"frequency_cm-1": 224, "symmetry": "E", "kinetic_energy_and_motion": "Ge 80%, Pt 20%; stretches Pt–Ge"}, {"frequency_cm-1": 235, "symmetry": "A1", "kinetic_energy_and_motion": "Ge 96%; stretches Pt–Ge"}], "optical_modes_by_where_symmetry_allows_them": {"Raman": "B1", "Raman and infrared": "3A1 + 4E"}}, "structure": {"cell": {"a": 4.479, "c": 10.023}, "sites": [["Eu", "2a", 0, 0, 0], ["Pt", "2a", 0, 0, 0.3499], ["Ge", "2a", 0, 0, 0.594], ["Ge", "4b", 0, 0.5, 0.2408]], "relaxed_in": "r²SCAN", "starting_structure": "a measured one from the Crystallography Open Database"}, "ground_state": {"method": "r²SCAN", "program": "dft", "energy_above_hull_meV_per_atom": 0, "magnetic_order": "antiferromagnetic"}, "notes_on_the_results": {"notes": ["In r²SCAN the crystal has no gap, so any laser would be in resonance.", "A separate calculation of its harmonic spectrum, by frozen waves, found no imaginary mode at its own wavevectors."]}, "run_times": {"this_property": ["r²SCAN finite-difference Γ-point phonons with their ground state (10 atoms, 432 k-points, spin-polarised): 20 min on 16 vCPUs (Intel Xeon)."]}}